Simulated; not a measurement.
{"formula": "NbO2", "space_group": "I4_1/a", "property": "point defect", "of": {"defect": "O vacancy", "site": ["O", "16f", 0.125, 0.0129, 0.2573]}, "method": {"name": "HSE06 supercell at one k-point, with the atoms relaxed from where r²SCAN left them after a search in PBEsol, and corrected for its size, with r²SCAN's changes of energy in a larger supercell of 192 atoms", "program": "VASP 6.6.1, with our DFT code for the band gap and the permittivities, and pydefect 0.10.1 for the correction", "known_error": "Seven anion vacancies' levels were 0.5 eV from measured ones on average; those tests had no larger supercell and no relaxation in the hybrid."}, "notes": ["An element's sites are numbered in the order in which the structure lists them."], "caution": "Some of these results are doubtful; see the notes after them.", "values": {"host_band_gap_eV": 1.49, "stable_charges": [2, 1, 0, -1, -2], "further_charges_may_be_stable": true, "transition_levels": [{"charges": "+2/+1", "above_valence_band_eV": 0.48, "below_conduction_band_eV": 1.01}, {"charges": "+1/0", "above_valence_band_eV": 0.81, "below_conduction_band_eV": 0.68}, {"charges": "0/-1", "above_valence_band_eV": 1.31, "below_conduction_band_eV": 0.18}, {"charges": "-1/-2", "above_valence_band_eV": 1.38, "below_conduction_band_eV": 0.11}], "capture_of_a_carrier": {"charge_before": 0, "captures": "hole", "zero_phonon_line_eV": 0.81, "relaxation_energy_eV": 0.41, "mean_phonon_energy_meV": 55, "huang_rhys_factor": null, "classical_barrier_to_nonradiative_capture_eV": 0.1, "emission_peak_if_radiative_eV": 0.4, "emission_width_at_300_K_eV": 0.4}}, "structure": {"origin_choice": 2, "cell": {"a": 13.728, "c": 5.99}, "sites": [["Nb", "16f", 0.114, 0.1245, 0.4736], ["Nb", "16f", 0.1251, 0.3845, 0.2205], ["O", "16f", 0.0127, 0.3743, 0.9899], ["O", "16f", 0.0258, 0.3757, 0.5031], ["O", "16f", 0.125, 0.0129, 0.2573], ["O", "16f", 0.125, 0.0239, 0.7486]], "relaxed_in": "r²SCAN", "starting_structure": "a measured one from the Crystallography Open Database"}, "ground_state": {"method": "r²SCAN", "program": "our DFT code", "energy_above_hull_meV_per_atom": 0, "magnetic_order": "none"}, "notes_on_the_results": {"notes": ["The perfect crystal gains by a distortion that a defect or a carrier set off in another calculation, so it is probably unstable at 0 K, and these numbers are for the undistorted form.", "Charges from +2 to −2 were calculated, in a supercell of 96 atoms whose images lie 10.2 Å apart. There, at one mean-value k-point, away from Γ, VASP relaxed 39 defect structures with PBEsol, and then, with r²SCAN, the best at each charge that the defect held. A relaxation stops, often at its first step in the second functional, once it is predicted to gain under 4 meV more in the first or 8 meV in the second, and that gain is counted. One that runs out of steps may have up to 50 meV left. The size correction (after Kumagai and Oba) uses a static permittivity of 22 to 35 by axis. Each of three sites of O had its own search through the charges. The numbers here are for the site O3, on which the defect costs least in r²SCAN, to within 0.1 eV, in mid-gap. Of the four sites that O has, only three were calculated.", "VASP then relaxed the perfect cell and five of the defect's structures in HSE06, on the same lattice. The perfect cell's atoms moved by up to 0.02 Å, which gained 0.09 eV, and the defect's structures were given the same moves beforehand. The valence-band top is the perfect cell's highest level, moved by r²SCAN's step from its k-point to the true top. The gap of 1.49 eV is HSE06's by our DFT code on r²SCAN's structure, less the 0.01 eV by which relaxing narrowed it at the cell's k-point.", "With r²SCAN, VASP also relaxed the states that are stable or nearly so in a larger supercell, of 192 atoms whose images lie 13.2 Å apart, and corrected them likewise. That changed their energies by −0.17 eV at +2, −0.14 eV at +1, −0.07 eV at 0, +0.05 eV at −1 and +0.17 eV at −2. HSE06 wasn't run in that cell, and its energies at those charges are given the same changes. A still larger cell might move a level by up to as much again, either way.", "As the Fermi level rises through the gap, the defect's charge seems to go from +2 to +1, then 0, then −1, then −2. (+2/+1) lies 0.48 eV above the valence-band top and 1.01 eV below the conduction-band bottom. (+1/0) lies 0.81 eV above the valence-band top and 0.68 eV below the conduction-band bottom. (0/−1) lies 1.31 eV above the valence-band top and 0.18 eV below the conduction-band bottom. (−1/−2) lies 1.38 eV above the valence-band top and 0.11 eV below the conduction-band bottom.", "Counting from the valence-band top, the study from r²SCAN's energies, in HSE06's gap of 1.50 eV on r²SCAN's structure, has (+2/+1) at 0.50 eV; (+1/0) at 0.87 eV; (0/−1) at 1.17 eV; (−1/−2) at 1.38 eV. Not all of that study's levels are settled.", "At a charge of 0, its 3 nearest Nb (at first 2.01 to 2.06 Å away) move about 0.05 Å inwards. At a charge of −1, with one unpaired electron and 59% of the atoms' spin on two Nb, its 3 nearest Nb (at first 2.01 to 2.06 Å away) move about 0.15 Å inwards. At a charge of +1, with one unpaired electron and 43% of the atoms' spin on one Nb, its 3 nearest Nb (at first 2.01 to 2.06 Å away) move by under 0.05 Å on average. At a charge of −2, its 3 nearest Nb (at first 2.01 to 2.06 Å away) move by 0.1 to 0.3 Å inwards. At a charge of +2, its 3 nearest Nb (at first 2.01 to 2.06 Å away) move by up to 0.2 Å outwards.", "The defect's own relaxation in HSE06 gained 0.97 eV at +2, 0.32 eV at +1, 0.55 eV at 0, 0.22 eV at −1 and 0.27 eV at −2.", "At a charge of 0 the defect can capture a hole from the valence-band top, which frees 0.81 eV. The atoms then move, by 4.8 amu^½ Å in mass-weighted distance, and give 0.41 eV to phonons, so the emission peaks at 0.40 eV. Of that relaxation, 0.15 eV is the correction for the cell's size, mostly for the ions' polarisation beyond it. The motion and its forces are only those within the cell. By the forces that set off that motion, the phonons' mean energy is 55 meV, and so the Huang–Rhys factor is 7.4. That makes the band 0.35 eV wide at half its height in the cold, and 0.40 eV at 300 K. The two states' parabolas cross 0.10 eV up, which is the classical barrier to capture without light. Any error in HSE06's gap passes into these energies. Stiff modes rule the phonons' mean energy, and far softer ones the atoms' motion, so that Huang–Rhys factor can't be trusted. In our one test, HSE06 put the emission of C in GaN 0.6 eV too low.", "That near the conduction-band bottom, and at so high a charge, (−1/−2) may not lie in the gap at all, given the error of the correction for the cell's size.", "The levels on the other sites are only for information, and are from r²SCAN's energies in the first supercell, counted from HSE06's valence-band top. On O4 it costs 0.06 eV more in mid-gap, and has (+2/+1) at 0.67 eV; (+1/0) at 0.84 eV. On O1 it costs 0.07 eV more in mid-gap, and has (+4/+2) at 0.67 eV; (+2/0) unsettled at 0.82 eV. Another site is within 0.1 eV of the cheapest somewhere in the gap, and its donor, acceptor and deepest levels may differ from the reported site's by over 0.25 eV, so the real crystal may have both sites' levels. So a lower state on another site may have been missed.", "The study in r²SCAN has these doubts, which the hybrid hasn't tested. A separate search, for the crystal's doping limits, found this defect lower in the first supercell, with a formation energy at the valence-band top of −1.55 eV at a charge of +5, −0.93 eV at +4, −0.05 eV at +3 and 0.62 eV at +2, though perhaps on another site. So a stable charge or a level may be missing or wrong here.", "The charge −1 is stable by only 0.03 eV, which is within this method's error, so it may not be stable at all.", "Another form of this crystal is 3 meV per atom lower, so this one may be unstable to a distortion that this supercell can't hold.", "The remaining notes are on the crystal's structure and ground state.", "At its size, the gap in r²SCAN is typically 20 to 40% too narrow, by our tests, and can be under half the real one."]}, "run_times": {"this_property": ["Our DFT code, r²SCAN single point (48 atoms, 24 k-points): 17 s on 4 vCPUs (AMD EPYC).", "Our DFT code, HSE06 single point with band energies, 2 runs (48 atoms, 24 k-points): 2.1 min (bands at 1 k-point) and 3.0 min (bands at 2 k-points) on 32 vCPUs (AMD EPYC).", "Our DFT code, r²SCAN single point with band energies (48 atoms, 45 k-points, bands at 4 k-points): 8 s on 16 vCPUs (AMD EPYC).", "Our DFT code, r²SCAN DFPT Γ-point phonons, permittivity and Born charges with their ground state (48 atoms, 81 k-points, 81-point k-mesh for the density and further k-points of its own for the field's response): 5.2 min on 16 vCPUs (AMD EPYC 9R45).", "pydefect, finite-size charge corrections, 54 runs: 1 to 4 s each on 4 vCPUs, summing to 2.1 min.", "Its runs, timed or not, include those on the perfect crystal, and the semilocal search for the defect's structures."]}}